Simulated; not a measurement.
{"formula": "Ag5IO6", "space_group": "R-3c", "property": "Bader charges", "method": {"name": "r²SCAN, with Bader's analysis of the density", "program": "our DFT code", "known_error": "In our tests on over 100 crystals, our DFT code's and VASP's mean charges of an element differed by 0.01 e in the median, and by about 0.3 e at most, in perchlorates, where our DFT code's match a calculation with all the electrons."}, "notes": ["A Bader charge is not an oxidation state: in a salt it's usually smaller, and in an alloy it also counts how the atoms share the space.", "Our own script averages the atoms' charges, and gives any maximum of the density on a bond between two like atoms of a non-metal or metalloid to those atoms.", "The values leave out spin–orbit coupling."], "caution": "The crystal's structure or ground state is in some doubt; see the notes after the results.", "values": {"mean_charges_e": {"Ag": 0.65, "I": 3.47, "O": -1.12}, "mean_basin_volumes_Å3": {"Ag": 17.2, "I": 8.8, "O": 11.5}}, "structure": {"cell": {"a": 5.9, "c": 32.557}, "sites": [["Ag", "12c", 0, 0, 0.1486], ["Ag", "18e", 0.2962, 0, 0.25], ["I", "6b", 0, 0, 0], ["O", "36f", 0.051, 0.2873, 0.4666]], "relaxed_in": "r²SCAN", "starting_structure": "a measured one from the Crystallography Open Database"}, "ground_state": {"method": "r²SCAN", "program": "our DFT code", "energy_above_hull_meV_per_atom": 0, "magnetic_order": "none"}, "notes_on_the_results": {"notes": ["The remaining notes are on the crystal's structure and ground state.", "The ground state's band edges weren't searched for again with spin–orbit coupling, so its gap with that may be too wide.", "In r²SCAN, a gap as narrow as this crystal's is often half the real one, or less."]}, "run_times": {"this_property": ["Our DFT code, r²SCAN single point with Bader charges (24 atoms, 196 k-points): 11 s on 16 vCPUs (AMD EPYC)."]}}